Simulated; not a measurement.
{"formula": "SrRhAs2", "space_group": "Cmcm", "property": "relaxed structure and formation energy", "method": {"name": "r²SCAN", "program": "dft", "known_error": "On compounds other than oxides and halides in our tests, it missed measured formation enthalpies by 0.06 eV per atom and volumes by 1.6% on average. Its competing phases and elements may have used any of our builds. Put on one zero, their energies agreed within 0.13 meV per atom in nine of ten, but about one magnetic run in fifty ended in another state."}, "notes": ["A learned potential took the relaxation's first steps, and DFT finished it. No distortion of lower symmetry was looked for, except any that an order of spins or orbitals brings, so the crystal may be unstable against one.", "The hull is built from a list of measured and predicted phases of these elements, in the same method. Most of those were relaxed by a learned potential and then loosely by DFT, which in a few left the potential's cell as it was.", "In our tests the cohesive energies of 22 transition metals missed by 0.4 eV per atom on average, and a compound carries its elements' errors in proportion.", "The states at the Fermi level are averaged over about 0.1 eV.", "A label such as As1 counts that element's sites, in the structure's order.", "The formation energy is relative to fcc Sr (ferromagnetic in r²SCAN, unlike the real metal; the moments lower that metal by about 8 meV per Sr atom), fcc Rh and black As (not its usual form).", "Our list of phases has no other structure of this formula, so none was compared."], "structure": {"cell": {"a": 4.454, "b": 16.814, "c": 4.555}, "sites": [["Sr", "4c", 0, 0.1055, 0.25], ["Rh", "4c", 0, 0.3133, 0.25], ["As", "4c", 0, 0.4584, 0.25], ["As", "4c", 0, 0.7469, 0.25]], "relaxed_in": "r²SCAN", "before_relaxation": {"source": "a calculated one from the Alexandria database", "space_group": "Cmcm", "cell": {"a": 4.408, "b": 16.952, "c": 4.651}, "sites": [["Sr", "4c", 0, 0.1057, 0.25], ["Rh", "4c", 0, 0.3152, 0.25], ["As", "4c", 0, 0.4601, 0.25], ["As", "4c", 0, 0.7427, 0.25]]}}, "values": {"formation_energy_eV_per_atom": -0.905, "energy_above_hull_meV_per_atom": 38, "cohesive_energy_eV_per_atom": 4.15, "band_gap_eV": 0.0, "states_at_fermi_level_per_eV_per_atom": 0.54, "unenhanced_sommerfeld_coefficient_mJ_per_K2_per_mol_of_atoms": 1.27, "density_g_per_cm3": 6.63, "volume_Å3_per_atom": 21.32, "magnetic_order": "none", "dimensions_of_bonding": 3, "is_polar": false, "nearest_neighbours_Å": {"Rh–As": 2.44, "Sr–As": 3.26}, "neighbours": {"Sr": "10 As at 3.26 to 3.37 Å", "Rh": "5 As (1 at 2.44 and 4 at 2.49 Å) [distorted RhAs₅ square pyramid]", "As1": "1 Rh at 2.44 Å, 2 As at 2.67 Å and 6 Sr (2 at 3.33 and 4 at 3.36 Å)", "As2": "4 Rh at 2.49 Å and 4 Sr (2 at 3.26 and 2 at 3.37 Å)"}, "shortest_distances_of_other_pairs_Å": {"Sr–Rh": 3.47, "Rh–Rh": 3.83}, "lowest_mixture_of_other_formulas": [{"formula": "SrRh2As2", "space_group": "I4/mmm", "share_of_atoms": 0.417, "formation_energy_eV_per_atom": -0.89, "structure_is_from": "the Materials Project"}, {"formula": "SrAs", "space_group": "P-62m", "share_of_atoms": 0.333, "formation_energy_eV_per_atom": -1.291, "structure_is_from": "the Materials Project"}, {"formula": "RhAs2", "space_group": "P2_1/c", "share_of_atoms": 0.25, "formation_energy_eV_per_atom": -0.568, "structure_is_from": "the Materials Project"}], "energy_above_that_mixture_meV_per_atom": 38}, "notes_on_the_results": {"notes": ["Through its 10 As, Sr shares faces with 6 Sr and 5 Rh, edges with 8 Sr, and corners with 4 Sr and 6 Rh. Through its 5 As, Rh shares faces with 5 Sr, edges with 4 Rh, and corners with 6 Sr and 4 Rh (Rh–As–Rh 127 to 132°).", "The relaxed crystal is itself among the listed phases, one from Alexandria.", "No lower state came from starting with parallel or opposed spins."]}, "run_times": {"relaxation_and_ground_state": ["The learned potential PET-MAD, first guess at the structure, which DFT may not use (8 atoms): 15 s on 4 vCPUs (Intel Xeon).", "r²SCAN single point, 8 runs (8 atoms): from 9 s (216 k-points, light settings) to 23 s (216 k-points, spin-polarised, light settings) on 4 vCPUs (AMD EPYC), summing to 2.0 min.", "r²SCAN single point, 4 runs (16 atoms, spin-polarised, light settings): from 12 s (108 k-points) to 18 s (144 k-points) on 16 vCPUs (AMD EPYC), summing to 58 s.", "r²SCAN relaxation, 2 runs (8 atoms): 13 s (216 k-points, 6 steps) and 18 s (540 k-points, 5 steps) on 16 vCPUs (AMD EPYC).", "r²SCAN single point with band energies (8 atoms, 280 k-points, bands at 220 k-points): 8 s on 16 vCPUs (AMD EPYC).", "Together these used 35 vCPU-minutes."]}}